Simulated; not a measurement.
{"formula": "K3AlP2", "space_group": "P-1", "property": "point defect", "of": {"defect": "interstitial H"}, "method": {"name": "r²SCAN+rVV10 supercell at one k-point, searched from several starting structures in PBEsol, corrected for its size, and set against HSE06's band edges", "program": "VASP 6.6.1, with our DFT code for the band edges and the permittivity, and pydefect 0.10.1 for the correction", "known_error": "Hydrogen's levels were 0.07 eV from measured ones on average in eight semiconductors; formation energies were 0.5 eV off for Schottky and Frenkel pairs, nearly all in halides, and a like calculation of neutral oxygen vacancies was 0.8 eV off."}, "notes": ["Charges from +1 to −1 were calculated, in a supercell of 96 atoms whose images lie 12.3 Å apart. There, at one mean-value k-point, away from Γ, VASP relaxed twelve defect structures with PBEsol, and then, with r²SCAN+rVV10, the best at each charge that the defect held. A relaxation stops, often at its first step in the second functional, once it is predicted to gain under 4 meV more in the first or 8 meV in the second, and that gain is counted. One that runs out of steps may have up to 50 meV left. The size correction (after Kumagai and Oba) uses a static permittivity of 8.7 to 13.0 by axis.", "Only its likeliest places were calculated, so a lower one may have been missed. Only the nearest neighbours are listed, so longer bonds may be left out."], "caution": "Some of these results are doubtful; see the notes after them.", "structure": {"cell": {"a": 8.789, "b": 11.744, "c": 15.141, "alpha": 72.58, "beta": 73.25, "gamma": 71.86}, "sites": [["K", "2i", 0.0134, 0.3792, 0.0851], ["K", "2i", 0.0092, 0.425, 0.6597], ["K", "2i", 0.0367, 0.0813, 0.2432], ["K", "2i", 0.1552, 0.0842, 0.807], ["K", "2i", 0.1785, 0.9197, 0.4719], ["K", "2i", 0.2809, 0.2485, 0.8818], ["K", "2i", 0.31, 0.7624, 0.1821], ["K", "2i", 0.3222, 0.398, 0.194], ["K", "2i", 0.326, 0.6217, 0.482], ["K", "2i", 0.3371, 0.573, 0.7448], ["K", "2i", 0.4642, 0.9004, 0.6504], ["K", "2i", 0.4796, 0.1075, 0.0874], ["Al", "2i", 0.0927, 0.8574, 0.9912], ["Al", "2i", 0.1399, 0.2669, 0.4462], ["Al", "2i", 0.3434, 0.6114, 0.9904], ["Al", "2i", 0.3491, 0.2213, 0.5748], ["P", "2i", 0.0126, 0.7072, 0.6568], ["P", "2i", 0.0911, 0.6615, 0.1056], ["P", "2i", 0.1363, 0.1286, 0.5918], ["P", "2i", 0.1722, 0.0128, 0.0377], ["P", "2i", 0.2805, 0.7803, 0.8576], ["P", "2i", 0.3422, 0.3688, 0.4307], ["P", "2i", 0.406, 0.4092, 0.9604], ["P", "2i", 0.4954, 0.828, 0.318]], "relaxed_in": "r²SCAN+rVV10", "starting_structure": "a measured one from the Crystallography Open Database"}, "values": {"host_band_gap_eV": 1.41, "stable_charges": [1, -1], "further_charges_may_be_stable": true, "transition_levels": [{"charges": "+1/-1", "above_valence_band_eV": 0.54, "below_conduction_band_eV": 0.87}], "formation_energy_with_fermi_level_at_valence_band_top_eV": {"+1": 0.0, "-1": 1.07}, "formation_energy_with_fermi_level_in_mid_gap_eV": 0.37, "growth_for_these_energies": {"favours_the_defect": "most", "chemical_potentials_from_elements_at_0_K_eV": {"H": -0.71}, "in_equilibrium_with": ["H₂ gas at 1000 K and 1 bar"]}}, "ground_state": {"method": "r²SCAN+rVV10", "program": "our DFT code", "energy_above_hull_meV_per_atom": 0, "magnetic_order": "none"}, "notes_on_the_results": {"notes": ["Aligned by the mean electrostatic potential, HSE06's valence-band top lies 0.29 eV below r²SCAN+rVV10's, and its conduction-band bottom 0.11 eV above r²SCAN+rVV10's, whose gap is 1.01 eV with the supercell's settings. Unless it is said below, a deep level stays put while those edges move, so its depth changes by that edge's shift.", "The level (+1/−1) is where those two charges cross, but the charge 0 may be stable between them, since the search for a trapped hole found only one that has at most a quarter of its orbital on any one atom, and whose depth this method can't give. Such a carrier can still be a small polaron that one atom shares with its neighbours. By r²SCAN or r²SCAN+rVV10, with the self-interaction taken out, most that we examined had over two thirds of their orbital on seven atoms. The charge of +1 may not be stable at all, since the state at a charge of 0 may lie lower.", "At a charge of +1, it has 1 P at 1.44 Å. At a charge of −1, it has 1 Al at 1.70 Å and 3 K at 2.46 to 2.57 Å.", "At a charge of −1 at least one starting structure didn't settle, or rearranged the whole cell, and is left out.", "These further numbers aren't settled. A state at a charge of 0 isn't counted, since a carrier might trap itself more deeply. If it is counted, then by r²SCAN+rVV10's own states, at +1, 0 and −1, (0/−1) lies 0.29 eV inside the valence band. A carrier in a wide orbital is counted from its band edge there, and moves with it from r²SCAN to HSE06. The energy of an electron in a wide orbital depends on the cell. At its one k-point, the perfect crystal's lowest empty level lies 0.31 eV above the conduction-band bottom. At a charge of 0 the search for a trapped hole found one that is bound by 0.38 eV, but only 19% of it lies on its leading atom. The distortion that traps the hole costs 0.24 eV, so that its light would peak at 0.79 eV.", "H₂ is taken as no richer than at 1000 K and 1 bar, and all else is at 0 K. With the Fermi level less than 0.33 eV below the conduction-band bottom its energy is below zero, so it would form until it had pushed the Fermi level back.", "The remaining notes are on the crystal's structure and ground state.", "An estimate puts this formula's other structure higher. It rests on a stored DFT result in our DFT code's r²SCAN, shifted by a fit to the scale of our DFT code's r²SCAN+rVV10. Only the shift depends on a structure that a learned potential relaxed.", "At its size, the gap in r²SCAN+rVV10 is typically 20 to 40% too narrow, by our tests, and can be under half the real one."]}, "run_times": {"this_property": ["Our DFT code, r²SCAN single point, 2 runs (48 atoms): 13 s (8 k-points) and 27 s (32 k-points) on 16 vCPUs (AMD EPYC).", "Our DFT code, r²SCAN single point with band energies, 3 runs (48 atoms): from 16 s (8 k-points, bands at 7 k-points) to 35 s (8 k-points, bands at 40 k-points) on 16 vCPUs, summing to 72 s.", "Our DFT code, HSE06 single point (48 atoms, 4 k-points): 3.8 min on 32 vCPUs (Intel Xeon).", "Our DFT code, r²SCAN DFPT Γ-point phonons, permittivity and Born charges with their ground state (48 atoms, 18 k-points, further k-points of its own for the field's response): 13 min on 16 vCPUs (Intel Xeon).", "pydefect, finite-size charge corrections, 20 runs: 2 to 5 s each on 4 vCPUs, summing to 50 s.", "Its runs, timed or not, include those on the perfect crystal, and any on an element, but not those behind its hull of competing phases."]}}